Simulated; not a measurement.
{"formula": "Ag2MnSiS4", "space_group": "I-42m", "property": "dielectric response", "method": {"name": "r²SCAN finite displacements for the vibrations and the Born charges, by forces and Berry phases, and HSE06 perturbation theory for the electronic permittivity, at 0 K, in its magnetic order and averaged over that order's domains", "program": "dft", "known_error": "In our tests of this method on magnetic insulators in which HSE06 gave a value, most of them with a U, the electronic permittivity was typically 5% from the measured one (12 crystals, whose mean errors reached 10%), and the static one typically 7% (15, many measured at room temperature, whose mean errors reached 21%)."}, "notes": ["The indices and the reflectance, at normal incidence, hold well below the gap and above the vibrations, and the polarisability is by Clausius and Mossotti's relation. A single permittivity is a mean over directions, and the single index and the reflectance follow from the mean electronic permittivity. The principal indices are listed lowest first, and the birefringence is their spread.", "Tensors have x along a and y in the plane of a and b, and a Born tensor is that of the atom at its site's listed position, with a row for each direction of the field.", "The listed frequencies are harmonic, at Γ and transverse, with each degenerate set given once. Stability away from Γ wasn't calculated.", "The static permittivity is for a cell that keeps its shape, so it leaves out any part from a piezoelectric strain.", "The remaining notes are on the crystal's structure and ground state.", "r²SCAN can choose the wrong magnetic order, or give one to a crystal that really has none."], "caution": "Some of these results are doubtful; see the notes after them.", "structure": {"cell": {"a": 5.419, "c": 11.663}, "sites": [["Ag", "4d", 0, 0.5, 0.25], ["Mn", "2a", 0, 0, 0], ["Si", "2b", 0, 0, 0.5], ["S", "8i", 0.2265, 0.2265, 0.3927]], "relaxed_in": "r²SCAN", "starting_structure": "a calculated one from the Alexandria database"}, "values": {"static_permittivity": 7.87, "electronic_permittivity": 5.39, "ionic_permittivity": 2.48, "refractive_index": 2.32, "principal_refractive_indices": [2.295, 2.295, 2.371], "birefringence": 0.076, "reflectance_below_the_gap": 0.158, "electronic_polarisability_Å3_per_formula_unit": 24.3, "static_permittivity_tensor": [[8.16, 0, 0], [0, 8.16, 0], [0, 0, 7.29]], "electronic_permittivity_tensor": [[5.27, 0, 0], [0, 5.27, 0], [0, 0, 5.62]], "born_charges_e": [{"site": "Ag", "mean": 1.0, "tensor": [[0.93, -0.01, 0], [0.01, 0.93, 0], [0, 0, 1.14]]}, {"site": "Mn", "mean": 2.09, "tensor": [[2.42, 0, 0], [0, 2.42, 0], [0, 0, 1.45]]}, {"site": "Si", "mean": 3.07, "tensor": [[3.14, 0, 0], [0, 3.14, 0], [0, 0, 2.93]]}, {"site": "S", "mean": -1.79, "tensor": [[-1.86, -0.72, 0.3], [-0.72, -1.86, 0.3], [0.37, 0.37, -1.66]]}], "infrared_active_frequencies_cm-1": [45, 63, 113, 168, 175, 252, 267, 308, 477, 496], "permittivity_that_each_adds": [0.0, 0.05, 0.0, 0.25, 0.83, 0.0, 0.49, 0.07, 0.56, 0.24], "other_optical_frequencies_cm-1": [60, 233, 279, 283, 384], "highest_polar_longitudinal_frequency_cm-1": 527}, "ground_state": {"method": "r²SCAN", "program": "dft", "energy_above_hull_meV_per_atom": 10, "magnetic_order": "antiferromagnetic"}, "notes_on_the_results": {"notes": ["Those differ slightly, which adds to the error of any difference between the runs, and can by itself fail a check.", "Perturbation theory here doesn't take r²SCAN with spin, so the electronic permittivity is HSE06's, on the same structure. The field's k-mesh was a little too coarse. So HSE06's response is corrected by half of the change that PBEsol+U shows from that mesh to a converged one, since HSE06's electronic permittivity changed by about that share in our tests. Uncorrected, the mean electronic permittivity is 5.30.", "Of the 2.48 that the ions add to the mean permittivity, 0.83 comes from the vibration at 175 cm⁻¹ (kinetic energy 60% S, 21% Mn and 13% Ag), 0.56 from that at 477 cm⁻¹ (63% Si and 37% S) and 0.49 from that at 267 cm⁻¹ (76% S and 21% Mn). The lowest vibration that adds 0.1 or more is at 168 cm⁻¹ (44% S, 34% Ag and 20% Si), and adds 0.25. The polar vibrations' mean frequency, weighted by what each adds and taken over inverse squares, is 227 cm⁻¹. That leaves out those under 168 cm⁻¹, which together add only 0.06.", "The lowest optical vibration's kinetic energy is 64% Ag, 20% Mn and 15% S, and the highest one's 65% Si and 35% S.", "For comparison, the crystal was relaxed again and calculated wholly in PBEsol, with a U of 3.9 eV on Mn. Its volume there is 2.0% smaller. Its gap on the k-mesh is then 1.44 eV. That gives a mean electronic permittivity of 6.62 and a static one of 8.95, with the lowest vibration at 46 cm⁻¹. That relaxation, and any run in PBEsol with phonons or Berry phases, count in this record's times, but not in its values.", "The remaining notes are on the crystal's structure and ground state.", "Without a U, the gap in r²SCAN of a compound with moments on an open d shell can be several times too narrow."]}, "run_times": {"this_property": ["r²SCAN finite-difference Γ-point phonons with their ground state (16 atoms, 64 k-points, spin-polarised): 7.6 min on 16 vCPUs (Intel Xeon).", "r²SCAN single point with Berry-phase polarisation, 25 runs (16 atoms, 6×6×6 k-mesh, spin-polarised): 29 s to 2.4 min each on 16 vCPUs, summing to 32 min.", "HSE06 single point (16 atoms, 25 k-points, spin-polarised): 35 s on 16 vCPUs (AMD EPYC).", "HSE06 DFPT permittivity and Born charges with their ground state (16 atoms, 25 k-points, spin-polarised): 51 min on 32 vCPUs (Intel Xeon).", "PBEsol+U single point (16 atoms, 30 k-points, spin-polarised): 21 s on 4 vCPUs (Intel Xeon).", "PBEsol+U single point, 2 runs (16 atoms, 120 k-points, spin-polarised): 20 to 23 s each on 16 vCPUs (Intel Xeon).", "PBEsol+U single point with band energies, 4 runs (16 atoms, 120 k-points, spin-polarised): from 21 s (bands at 27 k-points) to 1.8 min (bands at 66 k-points) on 16 vCPUs (Intel Xeon), summing to 3.0 min.", "PBEsol+U DFPT permittivity and Born charges with their ground state (16 atoms, 25 k-points, spin-polarised): 2.6 min on 16 vCPUs (Intel Xeon).", "PBEsol+U DFPT permittivity and Born charges with their ground state (16 atoms, 72 k-points, further k-points of its own for the field's response, spin-polarised): 2.0 min on 16 vCPUs (Intel Xeon).", "PBEsol+U relaxation (16 atoms, 30 k-points, spin-polarised, 6 steps): 11 s on 16 vCPUs (Intel Xeon).", "PBEsol+U DFPT Γ-point phonons, permittivity and Born charges with their ground state (16 atoms, 81 k-points, further k-points of its own for the field's response, spin-polarised): 3.0 min on 16 vCPUs (Intel Xeon).", "Together these used 41 vCPU-hours."]}}